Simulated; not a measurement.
{"formula": "SnP2S6", "space_group": "R3", "property": "effective masses", "method": {"name": "r²SCAN+rVV10 without spin–orbit coupling or phonons, as the bare bands' conductivity masses, averaged over each edge's carriers at 300 K", "program": "The DFT code and BoltzTraP2 26.3.1", "known_error": "In our tests against HSE06 with spin–orbit coupling, r²SCAN's mean masses were 8% off for the electrons of 12 semiconductors and 13% off for the holes of nine, which were mostly too light."}, "notes": ["A carrier's mass is the harmonic mean over directions.", "The distance to the next band is the least at one k-point, among the states within 0.1 eV of the edge.", "Values are capped at 50 mₑ. A heavier mass is only rough, and the interpolation's noise can make it far too light.", "Coordinates of k are in the reciprocal axes of the conventional cell.", "The remaining notes are on the crystal's structure and ground state.", "The gap in r²SCAN+rVV10 is typically 20 to 30% too narrow, by our tests."], "structure": {"cell": {"a": 6.017, "c": 19.484}, "sites": [["Sn", "3a", 0, 0, 0], ["P", "3a", 0, 0, 0.2757], ["P", "3a", 0, 0, 0.3896], ["S", "9b", 0.0122, 0.3393, 0.0845], ["S", "9b", 0.0132, 0.676, 0.9148]], "relaxed_in": "r²SCAN+rVV10", "starting_structure": "a calculated one from the Materials Project"}, "values": {"electron_mass_mₑ": 0.52, "electron_masses_by_direction_mₑ": {"in the ab plane": 0.42, "along c": 0.95}, "electron_density_of_states_mass_mₑ": 0.52, "effective_density_of_conduction_states_at_300_K_per_cm3": 9.4e+18, "conduction_bottom_at": "Γ", "distance_to_the_next_conduction_band_eV": 2.2, "hole_mass_mₑ": 1.2, "hole_masses_by_direction_mₑ": {"in the ab plane": 0.79, "along c": "over 50"}, "hole_density_of_states_mass_mₑ": 4.6, "effective_density_of_valence_states_at_300_K_per_cm3": 2.5e+20, "valence_top_at": "near k = (0.68, −0.34, 0.25)", "distance_to_the_next_valence_band_eV": 0.02}, "ground_state": {"method": "r²SCAN+rVV10", "program": "dft", "energy_above_hull_meV_per_atom": 0, "magnetic_order": "none"}, "notes_on_the_results": {"notes": ["Holes, whose edge lies at a point near k = (0.68, −0.34, 0.25): 0.79 mₑ in the ab plane and over 52 along c, with a harmonic mean of 1.17. Their density-of-states mass, with all bands and valleys, is 4.61 mₑ. At the edge's own wavevector, the next band lies 0.12 eV lower. Among the states within 0.1 eV of the edge, that vertical distance falls to about 0.02 eV."]}, "run_times": {"this_property": ["r²SCAN+rVV10 single point with band energies, 3 runs (9 atoms, 4×4×4 k-mesh): from 6 s (bands at 1 k-point) to 12 s (bands at 38 k-points) on 4 vCPUs (AMD EPYC), summing to 29 s.", "r²SCAN+rVV10 single point with band energies, 4 runs (9 atoms, 4×4×4 k-mesh): from 7 s (bands at 249 k-points) to 12 s (bands at 320 k-points) on 16 vCPUs (AMD EPYC), summing to 40 s.", "BoltzTraP2, band interpolation and Boltzmann transport (9 atoms, 3 bands, 575 irreducible k-points): 22 s on 4 vCPUs (AMD EPYC).", "Together these used 14 vCPU-minutes."]}}